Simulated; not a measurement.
{"formula": "SrAu10Ga2", "space_group": "Fmmm", "property": "plasma frequency and Fermi velocity", "method": {"name": "r²SCAN", "program": "The DFT code and BoltzTraP2 26.3.1", "known_error": "In our tests on 28 metals, its plasma frequencies missed the measured ones by 13% in the median and were mostly too high, most of all in the magnets Fe and FeSn, at 1.7 and 2.6 times the measured."}, "notes": ["BoltzTraP2 interpolated the bands from 1057 irreducible k-points. The sums over the Fermi surface are at 300 K, without spin–orbit coupling. The plasma frequency is Drude's, unscreened. All electrons are taken to have one mean free path λ, which isn't calculated. Correlations that make electrons heavier are left out."], "structure": {"cell": {"a": 5.521, "b": 12.4, "c": 14.514}, "sites": [["Sr", "4a", 0, 0, 0], ["Au", "8e", 0.25, 0.25, 0], ["Au", "16m", 0, 0.1134, 0.3778], ["Au", "16m", 0, 0.1628, 0.1701], ["Ga", "8d", 0.25, 0, 0.25]], "relaxed_in": "r²SCAN", "starting_structure": "a calculated one from the Alexandria database"}, "values": {"plasma_frequency_eV": 4.78, "rms_fermi_velocity_1e5_m_per_s": 7.96, "resistivity_times_mean_free_path_1e-16_ohm_m2": 18.3, "lowest_plasma_frequency_eV": 3.99, "highest_plasma_frequency_eV": 5.3, "resistivity_times_mean_free_path_along_best_axis_1e-16_ohm_m2": 14.8, "resistivity_times_mean_free_path_along_worst_axis_1e-16_ohm_m2": 25.4}, "ground_state": {"method": "r²SCAN", "program": "dft", "energy_above_hull_meV_per_atom": 36, "magnetic_order": "none"}, "notes_on_the_results": {"notes": ["The plasma frequency is 5.30 eV along a, 4.95 along b and 3.99 along c, with a root mean square of 4.78. On their own k-mesh, these sums have 0.26 states per eV and atom at the Fermi level.", "The resistivity times λ is 14.8 × 10⁻¹⁶ Ω m² along a, 17.6 along b and 25.4 along c, with a harmonic mean of 18.3."]}, "run_times": {"this_property": ["r²SCAN single point with band energies, 8 runs (13 atoms, 192 k-points): from 13 s (bands at 69 k-points) to 42 s (bands at 320 k-points) on 16 vCPUs, summing to 3.7 min.", "BoltzTraP2, band interpolation and Boltzmann transport, 4 runs (13 atoms, 6 bands): from 6 s (69 irreducible k-points) to 14 s (1,057 irreducible k-points) on 4 vCPUs (AMD EPYC), summing to 42 s.", "Together these used 62 vCPU-minutes."]}}